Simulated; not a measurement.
{"formula": "NbCd3", "space_group": "Pm-3m", "property": "optical response and colour of a metal", "method": {"name": "r²SCAN", "program": "dft", "known_error": "In our tests on 21 metals, its reflectance near 633 nm missed the measured one by 4 percentage points in the median, but by 19 to 28 in copper, TiN and AuAl₂, and in an earlier test by 38 in VN."}, "notes": ["The spectrum is that of independent particles, without local fields or spin–orbit coupling. The free electrons' damping isn't calculated, but taken as 0.1 eV. The transitions between bands are smeared by 0.1 eV, and their lifetimes, which would smooth peaks and dips, are left out.", "A reflectance is a flat surface's at normal incidence, and the colour is that of its mirror reflection in daylight. They and ε are means over polarisations. The film is free-standing and has that mean ε, and the sunlight is AM1.5G. The sphere is far smaller than the wavelength, and a value for a range is a mean over photon energy. The dip is the lowest clear local minimum from 390 to 750 nm, and its place is only rough.", "The lowest plasmon is taken as the first energy at which ε₁ rises through zero with an ε₂ under 2, or under 5 if that zero is sharp. The strongest peak of energy loss can lie far higher. Over 8 eV ε₁ often grazes zero, so the plasmon can be many eV wide, and another zero could have counted. Its energy hasn't been tested against measurement."], "values": {"unscreened_plasma_energy_of_free_electrons_eV": 3.91, "lowest_plasmon_eV": 11.82, "interband_onset_eV": null, "reflectance_percent": {"450 nm": 42, "550 nm": 45, "633 nm": 40, "650 nm": 40}, "permittivity_at_633_nm": {"ε1": 8.2, "ε2": 12}, "dip_in_reflectance": {"wavelength_nm": 700, "reflectance_percent": 39}, "interband_ε2": {"0.5 eV": 16, "0.75 eV": 23, "1 eV": 20, "1.25 eV": 16, "1.5 eV": 14, "2 eV": 13, "3 eV": 11, "5 eV": 21}, "colour_CIELAB": {"L*": 72, "a*": -5, "b*": 1, "C*": 5}, "sunlight_absorbed_by_an_opaque_piece_percent": 54, "daylight_through_a_10_nm_film_percent": 29, "absorption_of_a_small_sphere_in_water_um2_per_um3": {"400 to 700 nm": 14, "700 to 1350 nm": 7.6}, "mean_interband_ε2_from_800_to_2500_nm": 18}, "structure": {"cell": {"a": 4.272}, "sites": [["Nb", "1a", 0, 0, 0], ["Cd", "3c", 0, 0.5, 0.5]], "relaxed_in": "r²SCAN", "starting_structure": "a measured one from the Crystallography Open Database"}, "ground_state": {"method": "r²SCAN", "program": "dft", "energy_above_hull_meV_per_atom": 105, "magnetic_order": "none"}, "notes_on_the_results": {"notes": ["The mean ε₁ first rises through zero at 1.00 eV, but with an ε₂ of 21 that is too damped to count as a plasmon. The lowest zero that is sharp, or has little loss, is the plasmon at 11.82 eV.", "Up to 8 eV, the mean ε₂ of the transitions between bands has local peaks of 23 at 0.8 eV, 16 at 2.4 eV and 22 at 4.9 eV. It is already over 1 at 0.3 eV, the lowest energy that is looked at, so no onset is given. A clear window, in which it stays under 1 just above the plasmon, is looked for only where the plasmon lies under 5 eV.", "Between 0.5 and 5 eV, a small sphere of it in water absorbs with its most prominent peak at 3.12 eV, where its cross-section for each volume is 24 μm² per μm³ and ε is 2.8 + 9.6i. The sphere's plasmon needs ε₁ near −3.5 and a small ε₂."]}, "run_times": {"this_property": ["r²SCAN single point with independent-particle optics (4 atoms, 686 k-points, 29 empty bands): 85 s on 4 vCPUs (AMD EPYC)."]}}